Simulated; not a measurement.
{"formula": "SrEu2AsCl3", "space_group": "P4/mmm", "property": "magnetic ordering temperature, exchange couplings and magnons", "method": {"name": "r²SCAN+U (U = 5.4 eV on Eu) linear response, with a classical Monte Carlo", "program": "The DFT code and UppASD 6.0.2"}, "notes": ["These values belong to the calculated collinear order, which may well not be the real one, and another order would have others.", "The spins are turned slightly, with all the electrons free to relax, and the energy is mapped on E = −Σ J e·e over pairs of unit vectors, so a positive J favours parallel spins.", "The model leaves out anisotropy, which can hold a collinear order against a small gain.", "The Curie–Weiss temperature is much rougher than an ordering temperature, and can have the wrong sign where couplings compete.", "A coupling's neighbours are the number of such pairs that an atom of its first site has, on average.", "The remaining notes are on the crystal's structure and ground state.", "r²SCAN can make the volume of a compound of divalent Eu 5% too small."], "caution": "Some of these results are doubtful; see the notes after them.", "structure": {"cell": {"a": 5.95, "c": 6}, "sites": [["Sr", "1a", 0, 0, 0], ["Eu", "2e", 0, 0.5, 0.5], ["As", "1b", 0, 0, 0.5], ["Cl", "1d", 0.5, 0.5, 0.5], ["Cl", "2f", 0, 0.5, 0]], "relaxed_in": "r²SCAN+rVV10", "starting_structure": "a calculated one from the Open Quantum Materials Database"}, "values": {"curie_temperature_K": null, "mean_field_temperature_K": null, "curie_weiss_temperature_K": -11, "model_keeps_the_order": false, "magnon_bandwidth_meV": null, "mean_spins_with_what_they_induce_μB": {"Eu": 7.0}, "chief_couplings": [{"pair": "Eu–Eu", "distance_Å": 4.21, "neighbours": 4, "J_meV": 0.54}, {"pair": "Eu–Eu", "distance_Å": 5.95, "neighbours": 2, "J_meV": -2.53}, {"pair": "Eu–Eu", "distance_Å": 5.95, "neighbours": 2, "J_meV": 0.07}, {"pair": "Eu–Eu", "distance_Å": 6.0, "neighbours": 2, "J_meV": 0.03}, {"pair": "Eu–Eu", "distance_Å": 9.41, "neighbours": 8, "J_meV": -0.02}]}, "ground_state": {"method": "r²SCAN+rVV10", "program": "dft", "energy_above_hull_meV_per_atom": 49, "magnetic_order": "ferromagnetic", "kind_of_order_is_decided_in_this_method": false}, "notes_on_the_results": {"notes": ["Europium's couplings are weak, so they can be sensitive to the PAW data, to the U, and to the orbitals on which that acts, which here are orthogonalised pseudo-atomic ones.", "In this calculation it is an insulator.", "All of one atom's couplings add up to: Eu −2.77 meV. The model fades them out between 7 and 14 Å, and each sum is of the faded ones, though the chief couplings are given whole.", "Cooled in UppASD, the model ends in a spiral or canted state, 3.9 meV per spin below this order. In that state the Eu–Eu pairs at 4.21 Å that are parallel in this order have a mean cosine of +0.01, and the Eu–Eu pairs at 5.95 Å that are parallel in this order have a mean cosine of +0.02.", "In a classical Monte Carlo (UppASD) the cooled state orders at 4.4 K, against 20 K in mean field. Since that state isn't the collinear order that was calculated, neither of its temperatures is given as a value. Couplings from small turns may not hold so far from the calculated order, so they suggest only that turning some spins would lower it. In one direction its order has next to no stiffness, since its layers or chains are hardly coupled or since couplings cancel, and a lone layer or chain of such spins never quite orders. So the Monte Carlo's figure is only an estimate: the temperature at which the order spreads across the finite sample that was simulated, or across one of its layers. Whether and where the real crystal orders would depend on its anisotropy and on quantum fluctuations, which are left out.", "The response is on a k-mesh of 128 points, with a smearing of 0.05 eV.", "The remaining notes are on the crystal's structure and ground state.", "The magnetic order is undecided, since the lowest states are too close to rank with confidence.", "r²SCAN puts europium's filled 4f states too high, which often closes a gap, and then makes its magnetic order unreliable. In that functional the crystal's electrons nearly fill whole bands, so the real one may well be a semiconductor.", "r²SCAN+rVV10 can choose the wrong magnetic order in a metal."]}, "run_times": {"this_property": ["r²SCAN+U single point (7 atoms, 5×5×5 k-mesh, spin-polarised, light settings): 7 s on 4 vCPUs (AMD EPYC).", "r²SCAN+U single point with exchange couplings (7 atoms, 128 k-points, spin-polarised): 5.5 min on 4 vCPUs (Intel Xeon).", "UppASD, classical Heisenberg Monte Carlo temperature scan with the model's ground state (2 spins and 112 couplings per cell, supercells of some thousands of spins): 2.8 min on 2 vCPUs (Intel Xeon).", "Together these used 28 vCPU-minutes."]}}